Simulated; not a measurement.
{"reaction": "[Pt(C₃H₂O₄)(H₂O)₂] + C₃H₂O₄²⁻ ⇌ [Pt(C₃H₂O₄)₂]²⁻ + 2 H₂O", "what": "Binding of C₃H₂O₄²⁻, to give Pt(II) with 2 × malonate, at a net charge of −2", "ligand": {"name": "malonate", "as_a_neutral_molecule": "C₃H₄O₄", "SMILES_without_its_movable_protons,_and_with_its_donors_numbered": "[O-:1]C(=[O:2])CC([O-:3])=[O:4]"}, "about": "An equilibrium in water at 25 °C and infinite dilution, of the sort that decides what wet etches, cleans and polishes dissolve and keep in solution. A complex here has one central atom, and is given in its lowest form found, with whatever number of bound waters that has. Ions and ligands are crossed to fill series, so many of these species would really precipitate, polymerise or react further, or form too slowly to be seen, and none of that is considered.", "series": ["Binding of C₃H₂O₄²⁻, to give M(II) with 2 × malonate, at a net charge of −2", "Binding of L, with a charge of −2, to give Pt(II) with 2 × L, at a net charge of −2", "Binding of C₃H₂O₄²⁻, to give Pt(II) with n × malonate, at a net charge of +2 − 2n"], "method": {"solvent": "There are two models of the water, both inside a continuum. The fuller one gives each solute 12 explicit outer waters, beyond any that are bound to its centre. The other has no outer waters. The continuum has no hydrogen bonds, and hydrates small or highly charged ions too weakly, so without outer waters a reaction that neutralises charge is often too favourable by many powers of ten.", "structures": "The learned potential OrbMol-v2, with a cheap continuum and corrections from DFT, searched the number of bound waters, the donors, the protons' places, the shape and the conformation. The lowest forms were then relaxed in B3LYP-D4 by PySCF, in C-PCM water with SMD's radii, with def2-SVP on H to F, def2-TZVP on heavier atoms (less the main groups' f functions), and diffuse functions on N, chalcogens and halogens. They were ranked by their free energy in ωB97M-V, the main method, less 8 kJ/mol for each bound water, which is our estimate of its gain from outer waters. The lowest was given outer waters, as were any close second and any likely form with one or two more bound waters, which may last only among outer ones. The lowest of those was then taken, by that method and the potential's vibrations, or by DFT's own where those were in doubt. It's used in every method. The model with no outer waters uses the form from which that cluster was begun, which needn't be its own lowest. Except under its clusters, a species is described below as it is with no outer waters.", "outer_waters": "The learned potential searched about 250 arrangements of the outer waters on that form, and B3LYP-D4 relaxed the whole of the likeliest cluster in which the solute keeps its protons and ligands. Its vibrations are from one-sided differences of DFT's forces, less the potential's estimate of their anharmonic error. A solute X has the chemical potential of X(H₂O)₁₂, less that of (H₂O)₁₂ at a twelfth of the liquid's concentration. One minimum so stands for the liquid's many arrangements. Bound waters may come off as it relaxes, which leaves more than 12 outer ones, and those further ones are subtracted at water's own chemical potential. The solute's conformation isn't searched again among the waters, so it may keep an inner hydrogen bond that they would really open. A free ligand, or an ion with only water's ligands, usually has the mean of two or three independent searches. Any CCSD(T) value with outer waters is ωB97M-V's, plus what CCSD(T) changes in the reaction without them, in which each proton is for this counted as H₃O⁺ less H₂O. There is none if a species has another form among the waters.", "free_energies": "All methods share the terms for nuclear motion: a rigid rotor with B3LYP-D4's unscaled harmonic vibrations, from differences of its forces, with Grimme's free-rotor entropy for modes under about 100 cm⁻¹. Small imaginary wavenumbers, which waters' nearly free turns often give, count as real. The terms include the spin's multiplicity and the symmetry number, which for a complex and its clusters is that of its donors on the nearest ideal polyhedron, halved if it's chiral and its ligand isn't. A linear complex has the whole molecule's, if that is larger. Other forms, conformers and orbital degeneracy aren't counted. Solutes are at 1 mol/L, and water is the pure liquid.", "stand_ins": "So it searched again, with a closed-shell element standing in for the centre, for the forms and outer waters of [Pt(C₃H₂O₄)₂]²⁻. DFT relaxed both results with the real element, and the second was taken if it was clearly lower or a new form.", "energies": "Final energies are single points by PySCF, in the def2-TZVPD basis with density fitting, in SMD's continuum of water at 25 °C, with SMD18's radii for Br and I and at least 2 Å for each metal. Elements past Kr have def2's scalar-relativistic core potentials, and there is no other relativity, no spin–orbit coupling and no counterpoise correction. The second continuum is C-PCM, with 1.2 times the van der Waals radii (1.32 Å for H, and at least 2.4 Å for metals) and no surface tensions. The values in a vacuum are on the same structures. There most ions with two or more negative charges don't bind their last electrons, which only the basis holds in. CCSD(T) is a composite estimate of its basis limit in a vacuum, with ωB97M-V's solvation energy added: Hartree–Fock in quadruple zeta, MP2's correlation extrapolated from triple and quadruple zeta (both by PySCF), and Psi4's DLPNO-CCSD(T) less its local MP2 in triple zeta, with its normal cut-offs, but for a tight one on pairs and looser ones on triples. The bases are jun-cc-pV(n+d)Z for H, B to F and Al to Cl, cc-pwCVnZ for the d block, and aug-cc-pwCVnZ less its highest diffuse shell for the heavier p block, with core potentials from Cu on. The d block's outer cores and the heavier p block's d shells are correlated, and other cores are frozen. On 14 small reactions of ours, the local approximation was 0.014 eV (0.6% of their mean size) from canonical CCSD(T) on average, and at most 0.04 eV (3%), and bound every complex a little too weakly.", "water": "With outer waters, a water molecule's chemical potential is the step from (H₂O)₁₂ to (H₂O)₁₃, by the means of about 16 searches of each. Without them, it's that of one molecule in the continuum, at 55.34 mol/L.", "properties": "Charges, spins and Wiberg's bond orders are of ωB97M-V's orbitals in SMD, in intrinsic atomic orbitals that are built on the free atoms' Hartree–Fock orbitals. The frontier levels are that calculation's too, where the lowest empty one is often a diffuse state, and the dipole is about the centre of mass.", "tests": "Of 464 species that were searched again with twice the starts, 13 came out over 14 kJ/mol lower with outer waters, which is 2.5 powers of ten in a constant, and 13 as much higher. The largest fall was 25 kJ/mol. Of 925 searches of outer waters on ions that had several, 1 ended over 25 kJ/mol above their middle one, or the lower of two. Such a stray is left out, but wouldn't be noticed in a complex with a ligand, which nearly always has only one. In 189 reactions with no outer waters, ωB97M-V/def2-QZVPPD was 2.9 kJ/mol from the main method on average (4.2% of their free energies' mean size). In 189 reactions with no outer waters, ωB97M-V by Psi4 was 0.9 kJ/mol from the main method on average (1.3% of their free energies' mean size).", "runs": "The runs below include those on rival forms, whose warnings needn't apply to the forms that are used."}, "doubts": ["Some of these results are doubtful; see the notes after them."], "results": [{"model": "with 12 outer waters", "equation": "[Pt(C₃H₂O₄)(H₂O)₂] + C₃H₂O₄²⁻ ⇌ [Pt(C₃H₂O₄)₂]²⁻ + 2 H₂O", "known_error": "Against 553 binding constants that were measured, or follow from measured constants, ωB97M-V's values with 12 outer waters were 2.5 powers of ten off on average (50% of their mean size), with a mean error of +1.8. The other methods' average misses were: PBE0-D3(BJ) 3.3, r²SCAN-D4 2.9, CCSD(T) 2.5 (on 131). Between like-charged cases that differ only in the ion or the ligand, the 2741 changes were off by 67% of their measured mean size, and 92% of the 1754 of a power of ten or more had the right sign. Within one oxidation state, the 2708 changes were off by 67% of their measured mean size, and 92% of the 1736 of a power of ten or more had the right sign. The check of ωB97M-V, whose marks were 2 powers of ten, 50% and 85%, was missed. For the 172 with a ligand that we class, like this one, as binding by two donors, the mean error was +2.3, with a standard deviation of 1.8. For the 9 with this case's charges, the mean error was +1.2, with a standard deviation of 2.5. For the 6 with this ligand, the mean error was +1.2, with a standard deviation of 2.1. Too few have this ion to give an error for those.", "scatter": "Independent searches of one solute's outer waters scatter by about 6 kJ/mol, which here is a standard deviation of about 1.5 in the value.", "log₁₀ K of binding": {"ωB97M-V": 6.4, "PBE0-D3(BJ)": 6.7, "r²SCAN-D4": 5.8, "CCSD(T)": 7.2}, "agreement": "The 4 methods agree in sign, and span 1.4, or 22% of ωB97M-V's value. They share the structures and the model of the water, whose errors aren't in that spread."}, {"model": "with no outer waters", "equation": "[Pt(C₃H₂O₄)(H₂O)₂] + C₃H₂O₄²⁻ ⇌ [Pt(C₃H₂O₄)₂]²⁻ + 2 H₂O", "known_error": "Against 553 binding constants that were measured, or follow from measured constants, ωB97M-V's values with no outer waters were 9.3 powers of ten off on average (185% of their mean size), with a mean error of +9.3. The other methods' average misses were: PBE0-D3(BJ) 10.0, r²SCAN-D4 10.1, LC-ωPBE-D3(BJ) 10.4, CCSD(T) 9.1 (on 188). Between like-charged cases that differ only in the ion or the ligand, the 2741 changes were off by 121% of their measured mean size, and 93% of the 1754 of a power of ten or more had the right sign. Within one oxidation state, the 2708 changes were off by 120% of their measured mean size, and 93% of the 1736 of a power of ten or more had the right sign. The check of ωB97M-V, whose marks were 2 powers of ten, 50% and 85%, was missed. For the 172 with a ligand that we class, like this one, as binding by two donors, the mean error was +9.8, with a standard deviation of 4.6. For the 9 with this case's charges, the mean error was +9.2, with a standard deviation of 4.6. For the 6 with this ligand, the mean error was +11.8, with a standard deviation of 3.9. Too few have this ion to give an error for those.", "log₁₀ K of binding": {"ωB97M-V": 17.4, "PBE0-D3(BJ)": 18.4, "r²SCAN-D4": 19.2, "LC-ωPBE-D3(BJ)": 18.2, "CCSD(T)": 18.3}, "agreement": "The 5 methods agree in sign, and span 1.8, or 10% of ωB97M-V's value. They share the structures and the model of the water, whose errors aren't in that spread.", "in_another_continuum": {"ωB97M-V in C-PCM": 24.3}}], "free_energy's_parts_kJ_per_mol": {"ωB97M-V energy in a vacuum": -435.3, "ωB97M-V SMD solvation": 337.3, "B3LYP-D4 nuclear motion, with spin and symmetry": -1.5, "total with no outer waters": -99.6, "ωB97M-V change to the model with outer waters": 63.0, "total with 12 outer waters": -36.6}, "species": [{"species": "[Pt(C₃H₂O₄)(H₂O)₂]", "spin": "singlet", "spins_tried": ["singlet"], "coordination_number": 4, "shape": "square planar", "opposite_each_other": ["H₂O and carboxyl O of C₃H₂O₄", "H₂O and carboxyl O of C₃H₂O₄"], "bonds_to_the_centre": [{"donor": "carboxyl O of C₃H₂O₄", "B3LYP-D4_lengths_Å": [1.994, 1.994], "ωB97M-V_bond_orders": [0.46, 0.46]}, {"donor": "H₂O", "B3LYP-D4_lengths_Å": [2.079, 2.079], "ωB97M-V_bond_orders": [0.32, 0.31]}], "ωB97M-V_charges_e": {"Pt": 0.91, "C₃H₂O₄": -1.34, "H₂O, on average": 0.21}, "most_positive_proton": {"on": "O", "ωB97M-V_charge_e": 0.452, "B3LYP-D4_bond_length_Å": 0.975}, "ωB97M-V_levels_eV": {"highest filled": -9.637, "lowest empty": 0.557}, "ωB97M-V_dipole_D": 17.99, "ωB97M-V_SMD_solvation_energy_kJ_per_mol": -187.0, "CCSD_T1_diagnostic": 0.0184, "B3LYP-D4_zero_point_energy_kJ_per_mol": 279.2, "symmetry_number": 2, "searched": {"relaxations by the learned potential": 440, "constitutions ranked by DFT": 31, "forms that DFT began to relax": 9}, "other_forms": [{"form": "[Pt(C₃H₃O₄)(OH)(H₂O)₂]", "spin": "singlet", "shape": "square planar", "donors": {"carboxyl O of C₃H₃O₄": 1, "H₂O": 2, "OH": 1}, "the_ligands'_movable_protons_are_on": {"carboxyl O": 1}, "free_energy_above_it_with_no_outer_waters_kJ_per_mol": {"ωB97M-V": 32.4, "PBE0-D3(BJ)": 27.7, "r²SCAN-D4": 25.8, "LC-ωPBE-D3(BJ)": 35.2}}], "its_clusters_with_outer_waters": [{"hydrogen_bonds_given_to_the_outer_waters": 4, "hydrogen_bonds_taken_from_them": 6, "ωB97M-V_charge_on_them_e": 0.12, "B3LYP-D4_bonds_to_the_centre_Å": {"carboxyl O of C₃H₂O₄": [2.001, 2.004], "H₂O": [2.054, 2.058]}, "ωB97M-V_chemical_potential_less_that_with_no_outer_waters_kJ_per_mol": -28.3}]}, {"species": "C₃H₂O₄²⁻", "spin": "singlet", "ωB97M-V_most_negative_donor's_charge_e": -0.79, "ωB97M-V_levels_eV": {"highest filled": -9.178, "lowest empty": 1.145}, "ωB97M-V_dipole_D": 4.65, "ωB97M-V_SMD_solvation_energy_kJ_per_mol": -908.0, "CCSD_T1_diagnostic": 0.0183, "B3LYP-D4_zero_point_energy_kJ_per_mol": 134.9, "symmetry_number": 1, "searched": {"relaxations by the learned potential": 176, "constitutions ranked by DFT": 1, "forms that DFT began to relax": 2}, "its_clusters_with_outer_waters": [{"hydrogen_bonds_given_to_the_outer_waters": 0, "hydrogen_bonds_taken_from_them": 9, "ωB97M-V_charge_on_them_e": -0.65, "ωB97M-V_chemical_potential_less_that_with_no_outer_waters_kJ_per_mol": -29.5}, {"hydrogen_bonds_given_to_the_outer_waters": 0, "hydrogen_bonds_taken_from_them": 9, "ωB97M-V_charge_on_them_e": -0.65, "ωB97M-V_chemical_potential_less_that_with_no_outer_waters_kJ_per_mol": -34.2}, {"hydrogen_bonds_given_to_the_outer_waters": 0, "hydrogen_bonds_taken_from_them": 9, "ωB97M-V_charge_on_them_e": -0.63, "ωB97M-V_chemical_potential_less_that_with_no_outer_waters_kJ_per_mol": -34.3}]}, {"species": "[Pt(C₃H₂O₄)₂]²⁻", "spin": "singlet", "spins_tried": ["singlet"], "coordination_number": 4, "shape": "square planar", "bonds_to_the_centre": [{"donor": "carboxyl O of C₃H₂O₄", "B3LYP-D4_lengths_Å": [2.024, 2.025, 2.025, 2.025], "ωB97M-V_bond_orders": [0.39, 0.39, 0.39, 0.39]}], "ωB97M-V_charges_e": {"Pt": 0.87, "C₃H₂O₄, on average": -1.44}, "ωB97M-V_levels_eV": {"highest filled": -9.043, "lowest empty": 0.841}, "ωB97M-V_dipole_D": 4.71, "ωB97M-V_SMD_solvation_energy_kJ_per_mol": -696.1, "CCSD_T1_diagnostic": 0.0189, "B3LYP-D4_zero_point_energy_kJ_per_mol": 289.0, "symmetry_number": 4, "searched": {"relaxations by the learned potential": 616, "constitutions ranked by DFT": 36, "forms that DFT began to relax": 16}, "B3LYP-D4_harmonic_wavenumbers_cm⁻¹": "35 47 62 96 98 117 156 189 192 243 268 316 326 351 359 452 456 457 488 585 587 642 643 746 761 838 841 952 956 970 971 974 977 1161 1162 1298 1299 1320 1340 1381 1402 1403 1415 1627 1630 1643 1658 3051 3052 3165 3165", "B3LYP-D4_atoms_Å": "Pt 0.000 0.000 0.000; O 0.242 -1.656 1.139; C -0.430 -1.864 2.229; O -0.293 -2.906 2.881; C -1.376 -0.772 2.717; C -2.385 -0.265 1.693; O -1.946 0.137 0.541; O -3.588 -0.214 1.977; H -0.749 0.090 3.004; H -1.908 -1.125 3.607; O -0.270 1.594 -1.218; C 0.689 2.409 -1.531; O 0.505 3.348 -2.315; C 2.053 2.208 -0.881; C 2.642 0.807 -0.998; O 1.916 -0.201 -0.624; O 3.796 0.649 -1.415; H 2.761 2.935 -1.292; H 1.928 2.414 0.197", "its_clusters_with_outer_waters": [{"hydrogen_bonds_given_to_the_outer_waters": 0, "hydrogen_bonds_taken_from_them": 10, "ωB97M-V_charge_on_them_e": -0.56, "B3LYP-D4_bonds_to_the_centre_Å": {"carboxyl O of C₃H₂O₄": [2.014, 2.014, 2.02, 2.03]}, "ωB97M-V_chemical_potential_less_that_with_no_outer_waters_kJ_per_mol": -16.0}], "the_first_cluster's_B3LYP-D4_atoms_Å": "Pt 0.000 0.000 0.000; O 0.247 -1.815 0.837; C -0.249 -2.132 1.981; O -0.081 -3.277 2.445; C -1.001 -1.092 2.795; C -2.058 -0.270 2.072; O -1.792 0.202 0.895; O -3.138 -0.030 2.629; H -0.246 -0.370 3.155; H -1.454 -1.567 3.670; O -0.342 1.776 -0.899; C 0.582 2.502 -1.429; O 0.288 3.505 -2.103; C 2.032 2.142 -1.169; C 2.421 0.713 -1.521; O 1.749 -0.259 -0.998; O 3.388 0.502 -2.269; H 2.688 2.844 -1.690; H 2.189 2.253 -0.082; O -4.148 2.416 1.658; H -4.190 2.192 0.702; H -3.879 1.561 2.065; O 6.115 3.967 -2.422; H 5.465 3.471 -2.980; H 6.863 4.140 -3.013; O 2.104 4.341 -4.026; H 1.615 4.304 -4.862; H 1.450 4.074 -3.338; O 4.268 2.590 -3.916; H 3.482 3.183 -3.978; H 3.975 1.844 -3.347; O -1.122 -4.114 4.867; H -0.922 -5.060 4.903; H -0.754 -3.813 4.004; O -1.558 3.425 1.203; H -2.469 3.111 1.408; H -1.283 2.891 0.435; O 0.168 2.383 3.090; H 0.475 3.131 3.622; H -0.460 2.781 2.438; O 4.269 -2.144 -2.689; H 3.966 -1.211 -2.632; H 3.994 -2.499 -1.816; O -3.654 1.463 -0.940; H -2.962 1.004 -0.424; H -3.192 2.200 -1.403; O 3.292 -2.556 -0.090; H 2.739 -3.295 0.254; H 2.668 -1.834 -0.295; O -2.513 3.651 -2.293; H -2.784 4.452 -1.819; H -1.530 3.639 -2.220; O 1.768 -4.665 0.930; H 2.283 -5.215 1.540; H 1.095 -4.216 1.497"}], "notes_on_the_results": {"doubts": ["[Pt(C₃H₂O₄)(H₂O)₂]: It has an imaginary wavenumber of 147i cm⁻¹, which was counted as real, so it may not be a minimum."]}, "run_times": ["a search by a learned potential (OrbMol-v2, with a cheap continuum), with single points and forces by B3LYP-D4 in C-PCM water in PySCF, 3 runs (22 to 25 atoms): 285 to 475 s each on 16 vCPUs (AMD EPYC).", "relaxation of the likeliest forms by B3LYP-D4 in C-PCM water, in PySCF, 4 runs (16 to 22 atoms): 312 to 611 s each on 8 vCPUs (AMD EPYC).", "a search by a learned potential (OrbMol-v2, with a cheap continuum), with single points by B3LYP-D4 in C-PCM water in PySCF, 2 runs (3 to 9 atoms): 18 to 68 s each on 8 vCPUs (AMD EPYC).", "relaxation of the likeliest forms by B3LYP-D4 in C-PCM water, in PySCF, 2 runs (3 to 9 atoms): 17 to 71 s each on 4 vCPUs (AMD EPYC).", "vibrations by B3LYP-D4 in C-PCM water, in PySCF, 2 runs (3 to 9 atoms): 5 to 139 s each on 4 vCPUs (AMD EPYC).", "def2-TZVPD single points in PySCF, in four functionals in SMD water, and in ωB97M-V also in C-PCM and a vacuum, 10 runs (3 to 19 atoms): 11 to 1,130 s each on 4 vCPUs (AMD EPYC).", "vibrations by B3LYP-D4 in C-PCM water, in PySCF, 4 runs (16 to 19 atoms): 226 to 606 s each on 16 vCPUs (AMD EPYC).", "a search of outer waters by a learned potential (OrbMol-v2, with a cheap continuum), 5 runs (45 to 55 atoms): 821 to 1,210 s each on 32 vCPUs (AMD EPYC).", "relaxation with outer waters by B3LYP-D4 in C-PCM water, in PySCF, 6 runs (45 to 55 atoms): 681 to 1,192 s each on 16 vCPUs (AMD EPYC, Intel Xeon).", "vibrations with outer waters by B3LYP-D4 in C-PCM water, in PySCF, 8 runs (45 to 55 atoms): 1,426 to 2,330 s each on 32 vCPUs (AMD EPYC, Intel Xeon).", "def2-TZVPD single points in PySCF, in three functionals in SMD water, 2 runs (52 to 55 atoms): 766 to 1,050 s each on 32 vCPUs (AMD EPYC).", "def2-TZVPD single points in PySCF, in three functionals in SMD water, 3 runs (45 atoms): 601 to 664 s each on 16 vCPUs (AMD EPYC).", "a search by a learned potential (OrbMol-v2, with a cheap continuum and a closed-shell stand-in for the centre), with single points and forces by B3LYP-D4 in C-PCM water in PySCF (28 atoms): 1,461 s on 16 vCPUs (AMD EPYC).", "relaxation of the likeliest forms by B3LYP-D4 in C-PCM water, in PySCF (25 atoms): 1,020 s on 16 vCPUs (AMD EPYC).", "def2-TZVPD single points in PySCF, in four functionals in SMD water, and in ωB97M-V also in C-PCM and a vacuum (22 atoms): 916 s on 8 vCPUs (Intel Xeon).", "a search of outer waters by a learned potential (OrbMol-v2, with a cheap continuum), with a closed-shell stand-in for the centre (55 atoms): 1,073 s on 32 vCPUs (Intel Xeon)."]}